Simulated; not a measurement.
{"formula": "NbFe4Sn", "space_group": "F-43m", "property": "magnetocrystalline anisotropy and orbital moments", "method": {"name": "r²SCAN with spin–orbit coupling, by second variation with a local stand-in for r²SCAN's exchange–correlation kernel in the spins' response", "program": "dft", "known_error": "We haven't tested its orbital moments against measurements."}, "notes": ["Orbital moments are means over a site's atoms, within atomic spheres, in second variation, and positive where parallel to the atom's spin.", "The finest k-mesh has 432 points, with 58 empty bands and a smearing of 0.1 eV.", "The remaining notes are on the crystal's structure and ground state.", "r²SCAN puts the magnetic metals Cr, Fe and Co too low in energy beside many of their compounds, so one that has been made can seem unstable, most of all where that element is among its competing phases.", "r²SCAN can give a metal moments that are too large, or that the real one lacks, and can choose the wrong order."], "values": {"anisotropy_constant_MJ_per_m3": null, "spin_magnetisation_T": 1.23, "orbital_moments_μB": {"spins along a": {"Nb": -0.022, "Fe": 0.048}}}, "structure": {"cell": {"a": 6.971}, "sites": [["Nb", "4a", 0, 0, 0], ["Fe", "16e", 0.6252, 0.6252, 0.6252], ["Sn", "4c", 0.25, 0.25, 0.25]], "relaxed_in": "r²SCAN", "starting_structure": "a calculated one from the Open Quantum Materials Database"}, "ground_state": {"method": "r²SCAN", "program": "dft", "energy_above_hull_meV_per_atom": 17, "magnetic_order": "ferrimagnetic"}, "notes_on_the_results": {"notes": ["Spin–orbit coupling is added to the collinear state by second variation. In r²SCAN the spin moments within atomic spheres are Nb −0.99, Fe 2.67 μB.", "The crystal and its order are cubic, so to second order in the coupling no direction is favoured. The fourth-order constant that is left isn't calculated. In a metal it is usually some hundredths of a MJ/m³, but can be much more where an atom has a large orbital moment."]}, "run_times": {"this_property": ["r²SCAN single point with force-theorem magnetic anisotropy (6 atoms, 432 k-points, spin-polarised): 69 s on 4 vCPUs (Intel Xeon)."]}}